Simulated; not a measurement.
{"formula": "CoTiNbO6", "space_group": "P4_2nm", "property": "electric field gradients and quadrupole couplings", "method": {"name": "r²SCAN+U (U = 2.3 eV on Co and 1.4 eV on Ti)", "program": "dft", "known_error": "In our tests on 74 crystals, none a known magnet or with a U, 83 quadrupole couplings lay typically 10% from the measured ones, but small ones can be far off, and in four salts with nearly degenerate d orbitals Fe's Mössbauer splittings were mostly 1.6 to 3 times too large."}, "notes": ["The gradients are for atoms at rest. Vzz is the tensor's principal value of largest size. A coupling is the size of eQVzz/h, for the isotope's tabulated quadrupole moment Q (Stone, IAEA, INDC(NDS)-0833, 2021). A site's number counts its element's sites in the structure's order.", "The remaining notes are on the crystal's structure and ground state.", "In a compound of low-spin Fe, Co or Ni without moments, the gap in r²SCAN+U can be too wide as well as too narrow."], "caution": "Some of these results are doubtful; see the notes after them.", "structure": {"cell": {"a": 4.577, "c": 8.878}, "sites": [["Co", "2a", 0, 0, 0], ["Ti", "2a", 0, 0, 0.3297], ["Nb", "2a", 0, 0, 0.666], ["O", "4c", 0.1908, 0.1908, 0.1644], ["O", "4c", 0.1956, 0.1956, 0.8374], ["O", "4c", 0.2013, 0.2013, 0.5009]], "relaxed_in": "r²SCAN+U (U = 2.3 eV on Co and 1.4 eV on Ti)", "starting_structure": "a calculated one from the Alexandria database"}, "values": {"sites": {"Co": {"Vzz_1e21_V_per_m2": -2.78, "asymmetry": 0.76, "isotope": "59Co", "quadrupole_coupling_size_MHz": 28.2, "highest_NQR_line_MHz": 5.67}, "Ti": {"Vzz_1e21_V_per_m2": 1.89, "asymmetry": 0.93, "isotope": "49Ti", "quadrupole_coupling_size_MHz": 11.3, "highest_NQR_line_MHz": 2.19}, "Nb": {"Vzz_1e21_V_per_m2": -5.54, "asymmetry": 0.42, "Vzz_axis": "along c", "isotope": "93Nb", "quadrupole_coupling_size_MHz": 42.8, "highest_NQR_line_MHz": 7.04}, "O1": {"Vzz_1e21_V_per_m2": 5.71, "asymmetry": 0.71, "isotope": "17O", "quadrupole_coupling_size_MHz": 3.54, "highest_NQR_line_MHz": 0.982}, "O2": {"Vzz_1e21_V_per_m2": 6.44, "asymmetry": 0.44, "isotope": "17O", "quadrupole_coupling_size_MHz": 3.98, "highest_NQR_line_MHz": 1.15}, "O3": {"Vzz_1e21_V_per_m2": 6.76, "asymmetry": 0.46, "isotope": "17O", "quadrupole_coupling_size_MHz": 4.18, "highest_NQR_line_MHz": 1.21}}}, "ground_state": {"method": "r²SCAN+U", "program": "dft", "energy_above_hull_meV_per_atom": 57, "magnetic_order": "none"}, "notes_on_the_results": {"notes": ["By Löwdin's projections, Nb's d orbitals hold 2.98 electrons, and dxy + dx²−y² − (dxz + dyz)/2 − dz² is +0.04, with z along the axis of Vzz. These counts move charge from anions to cations, so they compare only between sites with like neighbours, and to about 0.03 electron. A positive imbalance makes Vzz more positive, but uneven p orbitals, which aren't counted, often outweigh it.", "Where the asymmetry is near 1, Vzz's sign and axis say little."]}, "run_times": {"this_property": ["r²SCAN+U single point with electric field gradients (18 atoms, 192 k-points): 58 s on 4 vCPUs (Intel Xeon).", "r²SCAN+U single point (18 atoms, 192 k-points): 77 s on 4 vCPUs (Intel Xeon).", "Together these used 9.0 vCPU-minutes."]}}